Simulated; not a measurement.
{"material": "amorphous Ge₂₄Se₅₀Te₂₆", "nominal_atomic_percent": {"Ge": 24.0, "Se": 50.0, "Te": 26.0}, "how_its_cells_were_made": "A learned potential (a NEP) cooled 6 melts of about 100 atoms (starting temperature 1200 K) at 0.7 K/ps, under 0.3 GPa, and another, PET-MAD, annealed them. VASP, in r²SCAN+rVV10 without spin, then relaxed each glass's atoms and volume at 0 K. The melts were cooled under a load, which was chosen to bring six trial glasses near their measured densities. So fast a quench leaves more disorder than a real glass has, and the composition may really crystallise or unmix.", "cell": "Number 2 of 6. One cell's values scatter about the glass's.", "atoms_in_the_cell": {"Ge": 24, "Se": 50, "Te": 26}, "structure": {"method": "A learned potential's quench, last relaxed in r²SCAN+rVV10 by our DFT code.", "cubic_cell_side_angstrom": 14.965, "positions_angstrom": {"Ge": [[5.1, 9.02, 12.91], [14.68, 3.06, 1.23], [0.28, 0.84, 4.02], [8.05, 6.77, 8.1], [7.1, 9.75, 10.18], [14.93, 5.58, 10.82], [12.71, 4.06, 13.27], [6.89, 11.14, 3.73], [9.63, 12.63, 3.88], [7.38, 5.64, 6.03], [5.53, 13.11, 10.48], [9.92, 5.97, 14.56], [12.35, 1.2, 8.44], [11.59, 1.54, 0.52], [4.62, 13.97, 14.02], [7.46, 6.56, 11.74], [5.36, 14.95, 7.98], [12.49, 13.71, 5.49], [5.17, 2.01, 13.76], [5.13, 10.67, 0.51], [10.85, 13.57, 0.81], [3.39, 1.58, 5.58], [10.09, 3.94, 7.97], [9.68, 6.34, 3.06]], "Se": [[6.7, 14.77, 6.06], [14.83, 2.9, 5.16], [3.89, 12.72, 12.14], [5.27, 11.3, 5.43], [12.7, 4.78, 11.01], [10.22, 14.4, 5.37], [11.46, 12.01, 2.49], [12.31, 3.32, 7.34], [2.69, 4.67, 0.67], [4.38, 12.82, 1.13], [10.87, 2.59, 13.49], [10.06, 0.5, 8.61], [3.36, 9.4, 14.47], [0.72, 5.16, 1.81], [9.34, 8.22, 14.95], [5.04, 5.14, 6.29], [5.94, 3.71, 0.29], [11.66, 11.86, 8.29], [6.21, 9.44, 2.23], [8.64, 8.59, 11.58], [13.76, 14.73, 7.2], [14.7, 2.87, 13.81], [3.19, 0.87, 14.31], [3.86, 1.79, 7.88], [2.0, 14.66, 5.18], [8.93, 4.93, 12.62], [12.48, 11.38, 5.95], [1.42, 3.75, 10.52], [10.61, 8.28, 2.03], [12.77, 14.55, 14.79], [5.69, 6.75, 13.33], [12.53, 2.95, 2.17], [6.68, 0.13, 13.7], [12.34, 5.96, 14.66], [1.18, 1.3, 1.88], [9.05, 4.73, 1.44], [8.93, 10.6, 4.84], [6.69, 10.58, 13.7], [4.33, 12.83, 8.47], [7.72, 7.12, 4.22], [9.68, 0.57, 1.51], [13.59, 14.22, 3.44], [7.63, 13.19, 2.7], [4.78, 9.29, 10.56], [9.34, 12.44, 14.34], [10.31, 6.24, 8.5], [6.59, 5.76, 9.68], [13.43, 1.37, 10.55], [7.64, 12.03, 10.51], [6.51, 0.27, 10.07]], "Te": [[11.91, 8.18, 5.18], [11.26, 13.23, 11.09], [0.06, 10.76, 12.23], [14.71, 11.82, 14.82], [3.05, 10.74, 4.28], [0.75, 6.86, 12.96], [13.5, 8.52, 12.89], [9.5, 2.52, 10.06], [10.94, 11.18, 12.85], [4.48, 3.75, 2.4], [3.91, 7.36, 6.65], [11.52, 5.51, 4.65], [5.55, 1.26, 4.16], [2.23, 3.83, 4.93], [14.26, 9.34, 0.99], [3.36, 5.12, 11.63], [0.08, 6.86, 8.53], [11.89, 9.58, 9.24], [5.12, 3.03, 11.36], [14.84, 10.44, 3.53], [3.05, 7.95, 4.08], [13.97, 13.86, 11.01], [14.73, 7.98, 4.71], [8.39, 3.29, 6.08], [7.81, 9.32, 7.77], [14.68, 9.48, 9.13]]}}, "density": {"method": "The volume that VASP's r²SCAN+rVV10 gave after the learned potential's quench.", "known_error": "It was about 4% under the measured density in 32 chalcogenide glasses and films.", "g_per_cm3": 4.46}, "thermal_conductivity": {"method": "Calculated by the harmonic theory of Allen and Feldman, in r²SCAN+rVV10 without spin, by our plane-wave PAW DFT code. That relaxed the cell's atoms again at its volume, to 0.003 eV/Å, and found its force constants by perturbation theory, at 300 eV and Γ. They were interpolated to 4×4×4 wavevectors, with the long-ranged forces of the Born charges. A mode's diffusivity sums its couplings to the others by the heat flux, and we gave that sum's delta function a Gaussian's standard deviation of 0.35 meV, which is four spacings of the lower half of the modes. The modes have Bose–Einstein statistics, and the structure is frozen at every temperature. Anharmonicity, the long free paths of sound waves, any electrons' heat and a film's interfaces are left out.", "known_error": "It usually reads low, and it failed its check on changes. For about 35 chalcogenide glasses and films at room temperature, it gave a median of about 0.75 of the measured value, and 0.6 to 1.15 for eight in ten. Most bulk selenides read about 0.7, as did Ge₂Sb₂Te₅, the best-measured film, while one laboratory's films and two Te-rich glasses mostly read high. It followed the changes among bulk Ge–Ga–Se glasses, but among like tellurides it did worse than assuming none. Other temperatures are unchecked, and many such glasses soften or crystallise below 600 K.", "at_300_k_w_per_m_k": 0.127, "along_x_y_and_z_at_300_k_w_per_m_k": [0.109, 0.125, 0.148], "by_temperature_w_per_m_k": {"100 K": 0.116, "150 K": 0.122, "200 K": 0.125, "250 K": 0.127, "300 K": 0.127, "400 K": 0.128, "500 K": 0.129, "600 K": 0.129}}, "dielectric_response": {"method": "Perturbation theory in r²SCAN+rVV10 by our DFT code, on one shifted k-point, with the ions' part from the harmonic modes at Γ. One soft mode can dominate that part in a cell.", "known_error": "These weren't checked against measurements, and defect levels in a quenched cell's gap can inflate them. In 99 chalcogenide cells the electronic constant was a median 6% above that of a method in VASP, and the static one 9%.", "electronic_dielectric_constant": 7.74, "static_dielectric_constant": 11.2, "mean_born_charges_e": {"Ge": 2.38, "Se": -1.19, "Te": 0.09}}, "run_times": ["r²SCAN+rVV10 relaxation, perturbation theory with a field and Allen–Feldman sums in our DFT code (100 atoms): 2,993 s on 16 vCPUs (AMD EPYC)."]}